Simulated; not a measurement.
{"formula": "AgCuIn2S4", "space_group": "I-4", "property": "band gap under pressure", "method": {"name": "r²SCAN, from cells of slightly less and more volume with the shape and atoms relaxed, at 0 K", "program": "dft", "known_error": "In our tests of r²SCAN on nine mostly stiff crystals without moments, the gap's dE/d ln V was on average 1.0 eV from the measured one and its dE/dP 7 meV per GPa, though a soft crystal's error per GPa can be many times that."}, "notes": ["The remaining notes are on the crystal's structure and ground state.", "r²SCAN puts Cu's and Ag's filled d levels too high, so such a compound's gap is typically 0.6 to 1.1 eV too narrow, and can close."], "structure": {"cell": {"a": 5.67, "c": 11.361}, "sites": [["Ag", "2a", 0, 0, 0], ["Cu", "2c", 0, 0.5, 0.25], ["In", "2b", 0, 0, 0.5], ["In", "2d", 0, 0.5, 0.75], ["S", "8g", 0.2318, 0.2588, 0.3668]], "relaxed_in": "r²SCAN", "starting_structure": "a calculated one from the Materials Project"}, "values": {"gap_slope_with_pressure_meV_per_GPa": 39.1, "gap_slope_with_log_volume_eV": -2.6, "least_direct_gap_slope_with_log_volume_eV": -2.6, "hydrostatic_bulk_modulus_GPa": 66.5}, "ground_state": {"method": "r²SCAN", "program": "dft", "energy_above_hull_meV_per_atom": 6, "band_gap_eV": 0.44, "magnetic_order": "none"}, "notes_on_the_results": {"notes": ["With 2% less and more volume (steps of 0.02 in ln V), and the shape and atoms relaxed, the pressure changes by +1.39 and −1.27 GPa, which is a bulk modulus of 66.5 GPa. Each 1% of volume changes a by 0.36% and c by 0.28%.", "The r²SCAN gap changes by +53 meV when squeezed and by −51 meV when stretched, so dE/d ln V is −2.60 eV and dE/dP is 39.1 meV per GPa.", "The gap stays direct, so the least direct gap has nearly the same slope."]}, "run_times": {"this_property": ["r²SCAN relaxation in a fixed cell, 5 runs (8 atoms, 200 k-points): from 6 s (1 step) to 14 s (4 steps) on 16 vCPUs (AMD EPYC), summing to 48 s.", "r²SCAN single point with band energies, 3 runs (8 atoms, 128 k-points, bands at 44 k-points): 13 to 14 s each on 4 vCPUs (AMD EPYC), summing to 41 s.", "Together these used 16 vCPU-minutes."]}}